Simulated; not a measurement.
{"formula": "Mg8RuIr2", "space_group": "Immm", "property": "orbital make-up of the electronic states", "method": {"name": "r²SCAN, with Löwdin's projections of the states", "program": "our DFT code", "known_error": "In our tests on 61 crystals, our DFT code and VASP agreed within 0.05 eV on a centre and 1 point on a share nine times in ten, but another choice of orbitals often changes a share by 10 to 60% of itself, and typically moves a centre by 0.1 eV, or by 0.3 for an early metal's d and 0.7 for a metal's p."}, "notes": ["Our DFT code projects the states on free atoms' orbitals, made orthogonal by Löwdin's method, and our own script averages over energy, so counts and shares are approximate.", "A shell's centre is the mean energy of the middle 80% of its filled states, over all its element's atoms, and its marks are the means around their 10% and 90% points. Its count includes its share of the bonds, so a formally empty shell has one too.", "Energies are from the Fermi level, and states are counted down to −12 eV. A shell may have gaps between its marks, so its centre is a mean and needn't be a level. Weight in a distant band can pull a mark far out, and the centre too.", "Densities of states are of both spins, and are converged to about 5%, except beside narrow peaks and in dips. Those at the Fermi level are averaged over about 0.1 eV, so beside a steep edge they take in its tail.", "These states are calculated without spin–orbit coupling, which would split Ir 5d."], "caution": "Some of these results are doubtful; see the notes after them.", "values": {"filled_shells": {"Ru 4d": {"electrons_per_atom": 8.3, "centre_eV": -1.42, "lower_mark_eV": -2.8, "upper_mark_eV": -0.6}, "Ir 5d": {"electrons_per_atom": 8.8, "centre_eV": -2.2, "lower_mark_eV": -3.3, "upper_mark_eV": -1.2}}, "states_at_the_fermi_level_per_eV_per_atom": 0.35, "mean_states_per_eV_per_atom_in_ranges_from_the_fermi_level": {"−1.5 to 0 eV": 0.71, "−0.3 to 0 eV": 0.34, "0 to 0.3 eV": 0.37, "0 to 1.5 eV": 0.35}, "shares_at_the_fermi_level_percent": {"Ir 5d": 18, "Ru 4d": 18, "the rest": 64}, "states_at_the_fermi_level_per_eV_per_atom_of_its_element": {"Ru 4d": 0.68, "Ir 5d": 0.35}}, "structure": {"cell": {"a": 4.32, "b": 7.241, "c": 12.265}, "sites": [["Mg", "4g", 0, 0.3119, 0], ["Mg", "4i", 0, 0, 0.144], ["Mg", "8l", 0, 0.2152, 0.3443], ["Ru", "2b", 0, 0.5, 0.5], ["Ir", "4j", 0.5, 0, 0.2997]], "relaxed_in": "r²SCAN", "starting_structure": "a calculated one from the Alexandria database"}, "ground_state": {"method": "r²SCAN", "program": "our DFT code", "energy_above_hull_meV_per_atom": 71, "magnetic_order": "none"}, "notes_on_the_results": {"notes": ["Within 1.5 eV of the Fermi level the density of states, per eV and atom and averaged over about 0.1 eV, is highest (1.44) at −1.20 eV. It stays above half of that from −2.73 to −0.93 eV, which reaches beyond those 1.5 eV. Within 1.5 eV of the Fermi level it is lowest (0.31) at +0.90 eV.", "The rest of the states lies in shells that aren't named, such as most elements' outer s, or in no orbital, as between the atoms. At the Fermi level it is so large that the named shells are a poor description. Most metals' empty p shells aren't projected on, so their neighbours' counts and shares take in part of that weight."]}, "run_times": {"this_property": ["Our DFT code, r²SCAN single point with density of states (11 atoms, 9×9×9 k-mesh, 16×16×16 k-mesh for the density of states): 43 s on 16 vCPUs (AMD EPYC)."]}}